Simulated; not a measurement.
{"formula": "Zn2In2S5", "space_group": "R3m", "property": "effective masses", "method": {"name": "r²SCAN+rVV10 without spin–orbit coupling or phonons, as the bare bands' conductivity masses, averaged over each edge's carriers at 300 K", "program": "The DFT code and BoltzTraP2 26.3.1"}, "notes": ["A carrier's mass is the harmonic mean over directions.", "The distance to the next band is the least at one k-point, among the states within 0.1 eV of the edge.", "Spin–orbit coupling on its heavy atoms can change the masses markedly.", "Spin–orbit coupling splits a degenerate valence top, and can make the holes' density-of-states mass lighter.", "Values are capped at 50 mₑ. A heavier mass is only rough, and the interpolation's noise can make it far too light.", "Coordinates of k are in the reciprocal axes of the conventional cell."], "caution": "Some of these results are doubtful; see the notes after them.", "structure": {"cell": {"a": 3.864, "c": 45.492}, "sites": [["Zn", "3a", 0, 0, 0], ["Zn", "3a", 0, 0, 0.1691], ["In", "3a", 0, 0, 0.407], ["In", "3a", 0, 0, 0.585], ["S", "3a", 0, 0, 0.0961], ["S", "3a", 0, 0, 0.2233], ["S", "3a", 0, 0, 0.3522], ["S", "3a", 0, 0, 0.4887], ["S", "3a", 0, 0, 0.951]], "relaxed_in": "r²SCAN+rVV10", "starting_structure": "a calculated one from the Materials Project"}, "values": {"electron_mass_mₑ": 0.19, "electron_masses_by_direction_mₑ": {"in the ab plane": 0.2, "along c": 0.18}, "electron_density_of_states_mass_mₑ": 0.17, "effective_density_of_conduction_states_at_300_K_per_cm3": 1.8e+18, "conduction_bottom_at": "Γ", "distance_to_the_next_conduction_band_eV": 0.94, "hole_mass_mₑ": 0.88, "hole_masses_by_direction_mₑ": {"in the ab plane": 0.58, "along c": "over 50"}, "hole_density_of_states_mass_mₑ": 2.2, "effective_density_of_valence_states_at_300_K_per_cm3": 8.1e+19, "valence_top_at": "zone-boundary point k = (0, 0, 1.5)", "distance_to_the_next_valence_band_eV": 0.0}, "ground_state": {"method": "r²SCAN+rVV10", "program": "dft", "energy_above_hull_meV_per_atom": 86, "magnetic_order": "none"}, "notes_on_the_results": {"notes": ["The valence band comes within 0.02 eV of its top at Γ too.", "Holes, whose edge lies at the zone-boundary point k = (0, 0, 1.5): 0.58 mₑ in the ab plane and 320 along c, with a harmonic mean of 0.88. Their band comes within 0.02 eV of that edge at Γ, where the gap counts as direct. Their density-of-states mass, with all bands and valleys, is 2.18 mₑ. Two bands meet at the edge.", "The gap of these bands, 0.37 eV, is well under HSE06's with spin–orbit coupling, 0.84, so a light band's mass is probably too light.", "The remaining notes are on the crystal's structure and ground state.", "In r²SCAN+rVV10, a gap as narrow as this crystal's is often half the real one, or less."], "on_the_method": {"known_error": "These bands' gap is far from HSE06's, which our tests don't cover, and a light band's mass can then be off by a factor of two or more."}}, "run_times": {"this_property": ["r²SCAN+rVV10 single point with band energies, 2 runs (9 atoms, 128 k-points): 10 s (bands at 1 k-point) and 12 s (bands at 33 k-points) on 4 vCPUs (AMD EPYC).", "r²SCAN+rVV10 single point with band energies, 5 runs (9 atoms, 128 k-points): from 8 s (bands at 85 k-points) to 51 s (bands at 320 k-points) on 16 vCPUs, summing to 1.8 min.", "BoltzTraP2, band interpolation and Boltzmann transport (9 atoms, 3 bands, 322 irreducible k-points): 12 s on 4 vCPUs (AMD EPYC).", "Together these used 31 vCPU-minutes."]}}